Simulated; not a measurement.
{"fragment": "CHOH", "formula": "CH2O", "covered_by": "PhEt*, 3 in the cell, or 1.7 a nm²", "abbreviations": {"PhEt": "ethylbenzene, C8H10"}, "face": "Mo(110)", "about": "Part of a network of reactions for the thermal atomic layer deposition of Mo on itself. The slab was cut from the crystal at rev-vdW-DF2's lattice (a = 3.149 Å), and is 6.7 Å thick, with its lowest 50% of atoms held. In rev-vdW-DF2's tests of this slab with Cl, CO and an adatom, a finer k-mesh than the energies' moved an energy of adsorption by up to 0.03 eV (1.5%), a wider cell (where the site was the same) by 0.02 eV (0.8%), and more held layers by 0.02 eV (0.9%), where the percentages are of those energies' mean size. ", "method": "Plane-wave PAW DFT in our DFT code. rev-vdW-DF2 made the structures and vibrations, from starts that learned potentials proposed, and r²SCAN+rVV10, optB88-vdW and RPBE are single points on those structures. optB88-vdW is close kin to rev-vdW-DF2, so their agreement shows little. RPBE has no dispersion, so it binds large fragments too weakly, to the slab and to each other. A star marks what is adsorbed. Energies are electronic, with no zero-point energy unless they say so. PET-MAD ran with D3 dispersion. The slab is Mo100, with its lowest 50 atoms held, in a cell of 1.75 nm² by 25 Å, with a dipole correction. Its k-mesh is 2×2 shifted for structures and 3×3 for energies, which are extrapolated from a Gaussian smearing of 0.2 eV. Each energy had a search for lower electronic states. rev-vdW-DF2's also tested for a magnet, and the other methods have spin only where it found one. In a bond or a structure the slab's atoms are marked (s) and the layer's (l), and z is from the slab's highest atom under the layer alone. Atoms count as bonded within 1.22 times the sum of their covalent radii plus 0.1 Å, and hollows of different stacking aren't told apart. Wavenumbers are with the slab held still, so by the reduced mass the stretch of a bond to one of its atoms is too low, by up to about half where that atom is much the lighter. The layer is held still too, so the stretch of a heavy atom's bond to one of its light atoms can be several times too low. The layer's copies are spectators, and whatever the equation names is added to them. Every structure has that same count, which stay whole on the slab but are arranged anew, and its energy is taken against the layer alone, as its own search arranged it, which needn't be the lowest way. What is added can squeeze the spectators into the rest of a small cell, which can cost more than on a wide face at this coverage. Only a metal atom that is added, bare or in a complex, may bond to spectators, and not if one of its ligands is their like. Any other bond to one counts as another species, and so as another step. Whether such a layer would form, or last at a process's temperature, isn't tested here.", "the_layer_alone_in_rev-vdW-DF2": {"copies_by_their_bonds": {"C to 1 Mo (×3); C to 2 Mo (×2); C to 3 Mo": 3}}, "known_errors": ["Against 9 binding energies of H, O and small molecules on Ru, Rh and Ir, derived from measurements, the mean absolute error was 0.33 eV (29% of the mean size) in rev-vdW-DF2, 0.49 (43%) in r²SCAN+rVV10, 0.33 (29%) in optB88-vdW and 0.29 (25%) in RPBE. In rev-vdW-DF2, all of them were too strong. RPBE's error is mostly that of NH₃ and two alkanes, which it binds too weakly or not at all. In rev-vdW-DF2, 7 differences between them of over 0.2 eV (0.61 on average) were 25% off, and 100% had the right sign. So rev-vdW-DF2 missed our pass mark (0.2 eV and 25%, with differences under 50% off and 85% right in sign). Trends between faces are barely tested. No measured case had a halogen, a precursor or a large ligand, or was on Mo or a compound.", "That check is of clean faces. Among spectators only two values were checked, water's binding among O on Ru and CO's barrier to burning among O on Rh (with 0.44 of a layer, against the measured 0.5), and the mean absolute error was 0.18 eV (20% of the mean size) in rev-vdW-DF2, 0.33 (37%) in r²SCAN+rVV10, 0.18 (21%) in optB88-vdW and 0.27 (30%) in RPBE. These are too few for a pass.", "A lower arrangement may exist. A fragment that is no step's reactant has seldom had such a start.", "Of 161 random states and tops on covered faces, a search twice as long from another seed found one lower by over 0.1 eV for 29 (18%), by 1.12 eV at most, and only a higher one for 25. It found one for 1 of the 2 that had none.", "In 14 random cases with no spin in the narrower cells, VASP's r²SCAN+rVV10 gave the saddles' heights over their two ends within 0.008 eV of this program's on average (1.0% of their mean size), and 0.04 eV at worst."], "search": "The learned potential PET-MAD relaxed 73 starts, and then 32 changes to the lowest. Some were set aside, as it broke up (1 start). Another learned potential relaxed the lowest again. DFT relaxed 4 of the proposed structures.", "reaction": "CH4(g) + H2O(g) → CHOH* + 2 H2(g)", "its_energy_eV": {"covered": {"rev-vdW-DF2": 1.07, "r²SCAN+rVV10": 1.14, "optB88-vdW": 1.08, "RPBE": 1.95, "range": "0.88 eV, 67% of their mean size (0.07 eV without RPBE)", "signs": "agree"}, "clean": {"rev-vdW-DF2": 0.97, "r²SCAN+rVV10": 1.02, "optB88-vdW": 0.99, "RPBE": 1.75}}, "rise_from_the_clean_face_eV": {"rev-vdW-DF2": 0.11, "r²SCAN+rVV10": 0.12, "optB88-vdW": 0.09, "RPBE": 0.2, "range": "0.11 eV, 85% of their mean size (0.03 eV without RPBE)", "signs": "agree"}, "in_rev-vdW-DF2": {"bonded": "C to 3 Mo; O to 1 Mo", "bonded_on_the_clean_face": "C to 3 Mo; H to 1 Mo; O to 1 Mo", "bonds_to_the_slab_Å": {"C1–Mo(s)": [2.14, 2.23, 2.31], "O3–Mo(s)": [2.33]}, "own_bonds_Å": {"C1–H2": 1.14, "C1–O3": 1.48, "O3–H4": 0.98}, "bader_charge_e": -0.85, "bader_charges_e": {"C1": -0.35, "H2": -0.01, "O3": -1.03, "H4": 0.54}, "work_function_eV": {"the_layer_alone": 3.58, "with_it": 3.56}, "wavenumbers_cm-1": "146 155 237 368 458 526 579 759 1070 1190 2573 3429", "to_the_nearest_spectators_Å": ["O3–H(l) 2.68", "C1–H(l) 2.84", "H4–H(l) 3.19"], "structure_Å": "C1 0.00 0.00 1.35; H2 0.12 -1.00 1.87; O3 -1.01 0.73 2.16; H4 -0.67 1.65 2.24; Mo(s) -0.45 -1.69 -0.15; Mo(s) -1.44 0.87 -0.12; Mo(s) 1.33 0.87 -0.07; H(l) -2.31 -1.59 2.53; H(l) 2.24 1.38 2.44; H(l) -2.15 4.47 2.42"}, "notes": ["Some of the clean face's values are from a cell of another width."], "doubts": ["Some of these results are doubtful; see the notes after them."], "notes_on_the_results": {"doubts": ["In rev-vdW-DF2 1 of 5 starts of CHOH* on the clean face didn't stay as they were. The lowest of those became COH* + H*, 0.67 eV below the given state, which may be short-lived."]}, "run_times": ["a search for a fragment's layers with the learned potential PET-MAD (226 atoms): 3,383 s on 16 vCPUs (AMD EPYC).", "anneals by molecular dynamics, and relaxations with a learned potential, and not DFT (154 atoms): 136 s on one shared H100.", "relaxations with a learned potential, and not DFT, 2 runs (154 to 158 atoms): 2 s each on one shared H100.", "rev-vdW-DF2 relaxation of a slab in our DFT code, 9 runs (154 to 158 atoms): 256 to 1,737 s each on 16 vCPUs (AMD EPYC, Intel Xeon).", "a run of our DFT code that needed more memory, 3 runs (154 to 158 atoms): 186 to 932 s each on 16 vCPUs (AMD EPYC, Intel Xeon).", "rev-vdW-DF2 single point on a slab in our DFT code, with a search for lower electronic states, 3 runs (154 to 158 atoms): 259 to 434 s each on 32 vCPUs (AMD EPYC).", "a search for a fragment's poses with the learned potential PET-MAD (104 atoms): 204 s on 16 vCPUs (Intel Xeon).", "a search for a fragment's poses among spectators with the learned potential PET-MAD (158 atoms): 604 s on 16 vCPUs (AMD EPYC).", "rev-vdW-DF2 single point on a slab in our DFT code, with a search for lower electronic states, 2 runs (154 atoms): 61 to 548 s each on 16 vCPUs (AMD EPYC).", "r²SCAN+rVV10 single point on a slab in our DFT code, with a search for lower electronic states, 2 runs (154 to 158 atoms): 332 to 369 s each on 16 vCPUs (AMD EPYC).", "optB88-vdW single point on a slab in our DFT code, with a search for lower electronic states, 2 runs (154 to 158 atoms): 117 to 174 s each on 16 vCPUs (AMD EPYC, Intel Xeon).", "RPBE single point on a slab in our DFT code, with a search for lower electronic states, 2 runs (154 to 158 atoms): 88 to 100 s each on 16 vCPUs (AMD EPYC).", "rev-vdW-DF2 force constants of an adsorbate by finite differences in our DFT code (158 atoms): 4,589 s on 16 vCPUs (Intel Xeon)."]}